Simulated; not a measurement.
{"formula": "Ca2Au3ZnGe4", "space_group": "P-4m2", "property": "optical response and colour of a metal", "method": {"name": "r²SCAN", "program": "dft", "known_error": "In our tests on 21 metals, its reflectance near 633 nm missed the measured one by 4 percentage points in the median, but by 19 to 28 in copper, TiN and AuAl₂, and in an earlier test by 38 in VN."}, "notes": ["The spectrum is that of independent particles, without local fields or spin–orbit coupling. The free electrons' damping isn't calculated, but taken as 0.1 eV. The transitions between bands are smeared by 0.1 eV, and their lifetimes, which would smooth peaks and dips, are left out.", "A reflectance is a flat surface's at normal incidence, and the colour is that of its mirror reflection in daylight. They and ε are means over polarisations. The film is free-standing and has that mean ε, and the sunlight is AM1.5G. The sphere is far smaller than the wavelength, and a value for a range is a mean over photon energy. The dip is the lowest clear local minimum from 390 to 750 nm, and its place is only rough.", "r²SCAN puts the filled d bands of Au too high, so any transitions from them begin too low, in a true metal by some tenths of an eV.", "The lowest plasmon is taken as the first energy at which ε₁ rises through zero with an ε₂ under 2, or under 5 if that zero is sharp. The strongest peak of energy loss can lie far higher. Over 8 eV ε₁ often grazes zero, so the plasmon can be many eV wide, and another zero could have counted. Its energy hasn't been tested against measurement."], "values": {"unscreened_plasma_energy_of_free_electrons_eV": 4.73, "least_unscreened_plasma_energy_over_polarisations_eV": 3.85, "polarisation_of_plasmon_and_onset": "across c", "lowest_plasmon_eV": 14.1, "interband_onset_eV": null, "reflectance_percent": {"450 nm": 48, "550 nm": 45, "633 nm": 47, "650 nm": 47}, "permittivity_at_633_nm": {"ε1": 2.5, "ε2": 13}, "dip_in_reflectance": {"wavelength_nm": 530, "reflectance_percent": 45}, "interband_ε2": {"0.5 eV": 58, "0.75 eV": 41, "1 eV": 24, "1.25 eV": 23, "1.5 eV": 11, "2 eV": 13, "3 eV": 14, "5 eV": 6.1}, "colour_CIELAB": {"L*": 73, "a*": 3, "b*": -3, "C*": 4}, "sunlight_absorbed_by_an_opaque_piece_percent": 42, "daylight_through_a_10_nm_film_percent": 31, "width_of_hyperbolic_range_eV": 0.0, "absorption_of_a_small_sphere_in_water_um2_per_um3": {"400 to 700 nm": 17, "700 to 1350 nm": 7.6}, "mean_interband_ε2_from_800_to_2500_nm": 29}, "structure": {"cell": {"a": 4.224, "c": 11.231}, "sites": [["Ca", "2g", 0, 0.5, 0.24], ["Au", "1a", 0, 0, 0], ["Au", "2g", 0, 0.5, 0.6432], ["Zn", "1b", 0.5, 0.5, 0], ["Ge", "1c", 0.5, 0.5, 0.5], ["Ge", "1d", 0, 0, 0.5], ["Ge", "2g", 0, 0.5, 0.8646]], "relaxed_in": "r²SCAN", "starting_structure": "a calculated one from the Alexandria database"}, "ground_state": {"method": "r²SCAN", "program": "dft", "energy_above_hull_meV_per_atom": 63, "magnetic_order": "none"}, "notes_on_the_results": {"notes": ["The free electrons' plasma energy is 4.73 eV (5.1 across c and 3.9 along c). The plasmon is given for light polarised across c, where the crystal conducts best. That polarisation's ε₁ first rises through zero at 2.14 eV, but with an ε₂ of 11 that is too damped to count as a plasmon. The lowest zero that is sharp, or has little loss, is the plasmon at 14.10 eV.", "Up to 8 eV, the mean ε₂ of the transitions between bands has a local peak of 16 at 2.7 eV. For light polarised across c, the ε₂ of the transitions between bands is already over 1 at 0.3 eV, the lowest energy that is looked at, so no onset is given. A clear window, in which it stays under 1 just above the plasmon, is looked for only where the plasmon lies under 5 eV.", "At 633 nm, by axis, ε is −1.7 + 11i across c and 11 + 17i along c.", "The absorption of a small sphere of it in water has no strong, clear peak between 0.5 and 5 eV, but rises to 86 μm² per μm³ by 5 eV. The sphere's plasmon needs ε₁ near −3.5 and a small ε₂.", "From 1.49 eV to 2.13 eV, ε₁ is negative for one polarisation and positive for another, and that is the widest of several such stretches. But to count as hyperbolic it has to be larger in size than ε₂ in both, and no such range is 0.05 eV wide. Within that stretch it comes nearest at 1.67 eV, where ε is −6.7 + 11i across c and 6.0 + 9.9i along c."]}, "run_times": {"this_property": ["r²SCAN single point with independent-particle optics (10 atoms, 300 k-points, 75-point k-mesh for the optics, 142 bands, k·p interpolation between the k-points): 70 s on 4 vCPUs (AMD EPYC)."]}}